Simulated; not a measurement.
{"formula": "Sr3Fe2MoO9", "space_group": "P-3m1", "property": "altermagnetism and spin splitting", "method": {"name": "r²SCAN+U (U = 2.5 eV on Fe and 2.7 eV on Mo)", "program": "dft", "known_error": "Its classing of a given order agreed with a second analysis for all 137 antiferromagnets in our tests, so it is as sure as the calculated order and structure."}, "notes": ["The remaining notes are on the crystal's structure and ground state.", "In our tests on oxides, the gap in r²SCAN with a U missed measured ones by 0.5 eV on average, and was about as often too wide as too narrow.", "r²SCAN+U can choose the wrong magnetic order, or give one to a crystal that really has none."], "structure": {"cell": {"a": 5.572, "c": 6.854}, "sites": [["Sr", "1a", 0, 0, 0], ["Sr", "2d", "1/3", "2/3", 0.3196], ["Fe", "2d", "1/3", "2/3", 0.8472], ["Mo", "1b", 0, 0, 0.5], ["O", "3e", 0.5, 0, 0], ["O", "6i", 0.1621, 0.8379, 0.6599]], "relaxed_in": "r²SCAN+U (U = 2.5 eV on Fe and 2.7 eV on Mo)", "starting_structure": "a calculated one from the Alexandria database"}, "values": {"is_altermagnet": false, "largest_spin_moment_within_a_sphere_μB": 3.85}, "ground_state": {"method": "r²SCAN+U", "program": "dft", "energy_above_hull_meV_per_atom": 0, "magnetic_order": "antiferromagnetic"}, "notes_on_the_results": {"notes": ["In the calculated order, spins are opposed in all of the Fe–Fe pairs at 3.84 Å. The real crystal's pattern can be another.", "It isn't an altermagnet, since an inversion takes one spin's atoms to the other's, which makes the two spins' bands the same at every k-point. None of the orders that were searched is one."]}}